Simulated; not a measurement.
{"formula": "Bi2(AsO5)(OH)", "space_group": "Cm", "property": "electric field gradients and quadrupole couplings", "method": {"name": "r²SCAN", "program": "dft", "known_error": "In our tests on 74 crystals, 83 quadrupole couplings of various elements lay typically 10% from the measured ones, and within 25% four times in five, though small ones can be far off."}, "notes": ["The gradients are for atoms at rest. Vzz is the tensor's principal value of largest size. A coupling is the size of eQVzz/h, for the isotope's tabulated quadrupole moment Q (Stone, IAEA, INDC(NDS)-0833, 2021, and for Bi arXiv:2503.19488). A site's number counts its element's sites in the structure's order. The gradients are calculated with harder PAW data than usual, which can change the gradients at elements other than Bi by about a tenth.", "Spin–orbit coupling is left out, which can move the gradients at and beside Bi. In our tests it moved some heavy elements' by next to nothing, and Bi's in Bi₂Se₃ by over half.", "Our tests had no ²H. Where water or a CH₃, NH₃ or NH₄ group turns, a measured coupling is an average, and can be far smaller.", "The remaining notes are on the crystal's structure and ground state.", "With spin–orbit coupling a gap in r²SCAN is usually too narrow, so it needn't be nearer the real one than the gap without."], "caution": "Some of these results are doubtful; see the notes after them.", "structure": {"cell": {"a": 7.686, "b": 7.456, "c": 5.688, "beta": 128.76}, "sites": [["Bi", "4b", 0, 0.2432, 0], ["H", "2a", 0.0125, 0, 0.5973], ["As", "2a", 0.4246, 0, 0.4011], ["O", "2a", 0.0944, 0, 0.813], ["O", "2a", 0.1499, 0, 0.3137], ["O", "2a", 0.6066, 0, 0.787], ["O", "2a", 0.5994, 0, 0.2958], ["O", "4b", 0.3675, 0.2335, 0.2944]], "relaxed_in": "r²SCAN", "starting_structure": "a calculated one from the Alexandria database"}, "values": {"sites": {"Bi": {"Vzz_1e21_V_per_m2": -36.7, "asymmetry": 0.56, "Vzz_axis": "at 22° to its shortest bond (to O)", "isotope": "209Bi", "quadrupole_coupling_size_MHz": 374, "highest_NQR_line_MHz": 60.8}, "H": {"Vzz_1e21_V_per_m2": 4.14, "asymmetry": 0.02, "isotope": "2H", "quadrupole_coupling_size_MHz": 0.286, "highest_NQR_line_MHz": 0.216}, "As": {"Vzz_1e21_V_per_m2": -1.42, "asymmetry": 0.95, "isotope": "75As", "quadrupole_coupling_size_MHz": 10.7, "highest_NQR_line_MHz": 6.11}, "O1": {"Vzz_1e21_V_per_m2": 9.67, "asymmetry": 0.29, "isotope": "17O", "quadrupole_coupling_size_MHz": 5.99, "highest_NQR_line_MHz": 1.77}, "O2": {"Vzz_1e21_V_per_m2": 7.93, "asymmetry": 0.57, "isotope": "17O", "quadrupole_coupling_size_MHz": 4.91, "highest_NQR_line_MHz": 1.4}, "O3": {"Vzz_1e21_V_per_m2": 10.9, "asymmetry": 0.11, "isotope": "17O", "quadrupole_coupling_size_MHz": 6.75, "highest_NQR_line_MHz": 2.02}, "O4": {"Vzz_1e21_V_per_m2": 9.02, "asymmetry": 0.44, "isotope": "17O", "quadrupole_coupling_size_MHz": 5.58, "highest_NQR_line_MHz": 1.62}, "O5": {"Vzz_1e21_V_per_m2": 8.98, "asymmetry": 0.59, "isotope": "17O", "quadrupole_coupling_size_MHz": 5.56, "highest_NQR_line_MHz": 1.57}}}, "ground_state": {"method": "r²SCAN", "program": "dft", "energy_above_hull_meV_per_atom": 57, "magnetic_order": "none"}, "notes_on_the_results": {"notes": ["By Löwdin's projections, Bi's p orbital along the axis of Vzz holds 0.59 electrons, and the two across it 0.50 each on average. These counts move charge from anions to cations, so they compare only between sites with like neighbours, and to about 0.03 electron. In our tests an imbalance of under 0.2 electron followed the gradient poorly.", "Where the asymmetry is near 1, Vzz's sign and axis say little.", "The remaining notes are on the crystal's structure and ground state.", "Without spin–orbit coupling, a wide gap in r²SCAN of an oxide of Bi is typically within about 10% of the measured edge of absorption."]}, "run_times": {"this_property": ["r²SCAN single point with electric field gradients (10 atoms, 294 k-points, 800 eV cutoff): 58 s on 4 vCPUs (Intel Xeon).", "r²SCAN single point (10 atoms, 294 k-points): 34 s on 4 vCPUs (Intel Xeon).", "Together these used 6.1 vCPU-minutes."]}}